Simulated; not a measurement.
{"defect": "interstitial H", "place": "1.1 Å into the amorphous HfO₂ from interface 1, the Ga face, (0001), of GaN under HfO₂", "stack": "HfO₂ on GaN(0001)", "series": ["interstitial H in a stack of HfO₂ on GaN(0001), by its depth at interface 1, the Ga face, (0001), of GaN under HfO₂"], "model": "The clean cell has 263 atoms and is 11.5 × 11.5 Å in the plane. It repeats 13 Å of GaN and 10 Å of amorphous HfO₂, with no vacuum. The cell is a periodic stack of 13 Å of GaN(0001), at its own r²SCAN lattice in the plane, and 10 Å of amorphous HfO₂, of about 9.7 g/cm³. The channel's two faces have 14 Ga–O, 12 N–Hf, 3 N–H and 1 Ga–H bonds. The film has just enough oxygen to close every shell. The learned potentials NEP89 and PET-MAD melted the film and cooled it over about 110 ps, with restraints that kept the faces' chosen bonds, the layers and a small dipole, and kept it from crystallising. It was chosen from several such quenches for a clean gap and a weak field in the channel, in r²SCAN. r²SCAN made and undid 12 defects in it, to let it settle, and relaxed its atoms and its period. A real interface has many local structures, and this is only one model.", "method": "Plane-wave PAW DFT in our DFT code, with waves that fade out about a cutoff of 510 eV and end at 561, the one k-point (¼, ¼, ¼) and 0.01 eV of Gaussian smearing. The meta-GGA r²SCAN and the screened hybrid HSE06 each relaxed all the atoms, at a fixed lattice. The learned potential PET-MAD, which knows no charge, relaxed 126 starts near this site and proposed 30 forms. Rough neutral single points, and then the relaxed states' orbitals, suggested which charges could be stable with the Fermi level between about -1.0 and 4.6 eV on HSE06's scale below. No charge past ±4 was tried, nor past ±2 in a cell that differs from the clean one only by an O atom or an added H. r²SCAN relaxed the likeliest forms, and some that were built by rule, with the charge +1, 0 or −1. In each charge that it held, it also relaxed any new form among the lowest two that another learned potential found from those forms and 32 or more distortions. That search had two rounds, whose starts and forms are counted together, repeats included. The second had more and other distortions, and handed up to twice as many forms to r²SCAN. HSE06 relaxed the lowest of them and further starts, with the charge +1, 0 or −1. Each charge's lowest state was then solved again, in every functional, with a free spin and a search for lower electronic states. A charge counts only if it stays at the defect. Its periodic images are removed by this study's own solution of Komsa and Pasquarello's model, with a Gaussian charge and a fitted dipole between layers of calculated permittivity, lined up at the far atoms. As a check, HSE06 relaxed each state again in a cell of twice the area, without that search. A layer's band edges are calculated apart, in the same functional on a k-mesh, and lined up by the potential at its inner atoms. They are the bulk material's, and lack a thin layer's confinement, though a monolayer's are those of the lone sheet. A crystal's have r²SCAN's shift from spin–orbit coupling, which nothing else has, and a glass's lie in the tails of its bands. No energy has vibrations or temperature.", "known_errors": "Against 10 measured levels of dangling bonds at Si and SiC under SiO₂, HSE06 was 0.58 eV off on average (28% of the gap). That failed our check, as it did no better between like cases than predicting no change. On Si its +1/0 levels were on average 0.31 eV too low (28%), and its 0/−1 levels 0.13 eV too high (12%). On SiC those of a C adatom over a second-layer C, which may not be the measured centre, were 2.01 eV too high (62%). On the hollow site, which was tried afterwards, its +1/0 level was 0.43 eV too low (13%), and its 0/−1 level 0.92 eV too high (28%). Against 46 measured levels of main-group defects in bulk crystals, placed in the middle of such stacks' channels, HSE06 gave a value for 43, and was 0.13 eV off on average (7% of the gap). That missed our marks, but beat predicting no change between like cases. Against 24 measured levels of transition metals placed likewise, HSE06 was 0.18 eV off on average (13% of the gap). That passed our check. Against 9 measured levels in insulators, which are less surely assigned, HSE06 gave a value for 7, and was 0.54 eV off on average (8% of the insulator's calculated gap), mostly too low. That missed our marks, but beat predicting no change between like cases. Against 36 measured valence offsets at insulators, HSE06 was 0.73 eV off on average (36% of their size), mostly too low. That missed our marks, but beat predicting no change between like cases. HSE06's isotropic hyperfine couplings were a median of 22% from 9 measured ones. That missed our marks, but beat predicting no change between like cases. This stack's HSE06 barrier for holes from GaN into amorphous HfO₂, at its (0001) face, is 0.45 eV (75%) over the median of 5 laboratories' measurements, which span 1.1 eV. This stack's HSE06 barrier for holes from GaN into amorphous HfO₂, at its (000-1) face, is 0.71 eV (51%) under one laboratory's measurement. A 4×4 k-mesh moved r²SCAN's formation energies of seven defects by up to 0.03 eV (about 1%) in a stack on Si that is 12 Å wide, and a Si vacancy's by 0.18 eV (about 5%) in one of 11 Å. The search for forms had one round unless the method says two, and it can miss a lower one, above all in a glass. After one round, a harder search put some charge over 0.1 eV lower in r²SCAN in 18 of 70 random defects, by 0.55 eV on average (19% of those formation energies) and up to 1.3. After two, a third round did so in 8 of 50 others, by 0.47 eV on average (23% of those formation energies) and up to 1.0. A state with fewer than two unpaired electrons had our DFT code's light search for lower electronic states, and its standard one lowered none of 180 such states. In 139 defects, VASP's r²SCAN levels on the same structures differed by 0.02 eV on average (0.8% of the first layer's HSE06 gap).", "notes": ["In HSE06's charge 0 the H is no atom or hydride, but still a proton on an anion, and each electron beyond charge +1 lies on the stack's own atoms beside it.", "The defect may have further levels in its own layer's wider gap, since a charge whose orbital lies in the bands of GaN can't be kept on it here.", "A level within about 1 eV of an edge of amorphous HfO₂ may be that of a carrier which the glass traps by itself, beside the defect.", "In charge −1 it lies 0.0 Å into the amorphous HfO₂ from interface 1, the Ga face, (0001), of GaN under HfO₂.", "At a level outside the gap of GaN, one of the two charges would in time give its carrier to those bands. It stays at the defect here, since this thin cell's gap is wider or its own atoms hold it."], "conventions": "Edges, levels and orbitals count from each functional's own valence edge of GaN, where that layer comes nearest to the defect. A formation energy has the Fermi level there, and exchanges atoms with H₂ molecules. Atoms keep their numbers in the clean stack. The near atoms' places count from the defect's centre, with z across the layers. Each is at its periodic image nearest that, so a bond may cross the cell's edge. An IAO charge is an atom's charge in our DFT code's intrinsic atomic orbitals. A distortion includes any shift of whole layers against each other, which so small a cell can exaggerate.", "band_edges_eV": {"HSE06": {"GaN": {"valence": 0.0, "conduction": 3.21}, "amorphous HfO₂": {"valence": -0.99, "conduction": 4.56}}, "HISS": {"GaN": {"valence": 0.0, "conduction": 4.06}, "amorphous HfO₂": {"valence": -1.17, "conduction": 5.18}}, "TASK": {"GaN": {"valence": 0.0, "conduction": 3.11}, "amorphous HfO₂": {"valence": -0.87, "conduction": 4.45}}, "r²SCAN": {"GaN": {"valence": 0.0, "conduction": 2.36}, "amorphous HfO₂": {"valence": -0.78, "conduction": 3.66}}, "G₀W₀ from HSE06, in the bulk crystal, on HSE06's scale, with no like correction to the defect's levels": {"known_error": "G₀W₀'s edges aren't shown to be better than the hybrids'. It has no vertex terms or vibrations, its gap of Si is 1.41 eV, or 26% over the 1.12 measured at room temperature, and a start from r²SCAN made seven crystals' gaps 6 to 15% narrower.", "GaN": {"valence": -0.8, "conduction": 3.11}}}, "lowest held charges as the Fermi level rises through the gap of GaN": {"HSE06": ["+1"], "HISS": ["+1", "−1"], "TASK": ["+1", "−1"], "r²SCAN": ["+1"]}, "charge_transition_levels": [{"charges": "+1/0", "eV": {"HSE06": 5.36, "HISS": 5.91, "TASK": 5.08, "r²SCAN": 4.65}, "against GaN": {"over the conduction edge": ["HSE06", "HISS", "TASK", "r²SCAN"]}, "in_HSE06": {"both_charges_can_be_the_lowest": false, "mass_weighted_distortion_angstrom_root_u": 24.2, "note": "The two charges differ in their bonds, so the distortion and any relaxation energy include that rebonding, which may have a barrier.", "from the edges of GaN, eV": {"over_valence": 5.36, "under_conduction": -2.15}, "from the edges of amorphous HfO₂, eV": {"over_valence": 6.36, "under_conduction": -0.8}, "at the fixed atoms of charge 0": {"vertical_level_eV": 2.76, "relaxation_energy_eV": 2.6}, "eV in a cell of twice the area": 5.26}}, {"charges": "+1/−1", "eV": {"HSE06": 3.51, "HISS": 3.99, "TASK": 2.95, "r²SCAN": 2.86}, "against GaN": {"over the conduction edge": ["HSE06", "r²SCAN"], "in the gap": ["HISS", "TASK"]}, "in_HSE06": {"both_charges_can_be_the_lowest": true, "mass_weighted_distortion_angstrom_root_u": 22.9, "note": "The two charges differ in their bonds, so the distortion and any relaxation energy include that rebonding, which may have a barrier.", "from the edges of GaN, eV": {"over_valence": 3.51, "under_conduction": -0.3}, "from the edges of amorphous HfO₂, eV": {"over_valence": 4.5, "under_conduction": 1.05}, "eV in a cell of twice the area": 3.47}}, {"charges": "0/−1", "eV": {"HSE06": 1.66, "HISS": 2.07, "TASK": 0.83, "r²SCAN": 1.06}, "against GaN": {"in the gap": ["HSE06", "HISS", "TASK", "r²SCAN"]}, "in_HSE06": {"both_charges_can_be_the_lowest": false, "note": "The two charges differ in their bonds, so the distortion and any relaxation energy include that rebonding, which may have a barrier.", "from the edges of GaN, eV": {"over_valence": 1.66, "under_conduction": 1.55}, "from the edges of amorphous HfO₂, eV": {"over_valence": 2.65, "under_conduction": 2.9}, "at the fixed atoms of charge −1": {"vertical_level_eV": 0.03, "relaxation_energy_eV": 1.63}, "eV in a cell of twice the area": 1.68}}], "U = E(q+1) + E(q−1) − 2E(q), in eV, by q": {"0": {"HSE06": -3.7, "HISS": -3.83, "TASK": -4.26, "r²SCAN": -3.59}}, "charge_states": [{"charge": "+1", "formation_energy_eV": {"HSE06": -3.05, "HISS": -3.51, "r²SCAN": -2.37}, "in_HSE06": {"net_spin_moment_mu_B": 0, "atoms": [{"atom": "H264", "bonds_angstrom": {"O156": 0.999}, "iao_charge": 0.38}, {"atom": "O152", "bonds_angstrom": {"Ga137": 1.859, "Hf223": 1.989, "Hf238": 2.308}, "bond_angles_degrees": [103.0, 116.1, 126.5], "iao_charge": -0.75, "iao_charge_in_the_clean_stack": -0.79}, {"atom": "Hf222", "bonds_angstrom": {"O211": 2.024, "O179": 2.069, "O193": 2.09, "O239": 2.129, "O218": 2.145, "O234": 2.266, "O156": 2.398}, "iao_charge": 1.57, "iao_charge_in_the_clean_stack": 1.64}, {"atom": "O153", "bonds_angstrom": {"Ga138": 1.8, "Hf204": 1.924}, "bond_angles_degrees": [120.6], "iao_charge": -0.77, "iao_charge_in_the_clean_stack": -0.76}, {"atom": "O235", "bonds_angstrom": {"Hf223": 2.004, "Hf185": 2.004, "Hf184": 2.344}, "bond_angles_degrees": [102.5, 106.4, 138.0], "iao_charge": -0.77, "iao_charge_in_the_clean_stack": -0.78}, {"atom": "Hf226", "bonds_angstrom": {"O244": 2.062, "O243": 2.137, "O197": 2.171, "O231": 2.2, "O253": 2.221, "O182": 2.223, "O206": 2.439}, "iao_charge": 1.64, "iao_charge_in_the_clean_stack": 1.64}, {"atom": "O233", "bonds_angstrom": {"Hf250": 2.133, "Hf196": 2.14, "Hf214": 2.28, "Hf184": 2.787}, "bond_angles_degrees": [84.6, 85.4, 97.8, 99.9, 156.4, 156.7], "iao_charge": -0.81, "iao_charge_in_the_clean_stack": -0.82}], "new_bonds_angstrom": {"O156–H264": 1.0, "O164–Hf228": 2.5, "Hf187–O232": 2.51, "O193–Hf222": 2.09, "Hf222–O234": 2.27, "Hf222–O239": 2.13, "Hf228–O247": 2.49}, "broken_bonds_angstrom": {"O152–Hf222": 3.8, "O153–Hf222": 3.52, "Hf222–O235": 2.91, "Hf226–O233": 3.24}, "largest_move_of_a_host_atom_angstrom": {"within 5 Å": 1.3, "beyond": 0.46}, "included_correction_for_periodic_images_eV": 0.0, "near_atoms_angstrom": {"O162": [0.15, 0.46, -0.06], "Hf245": [-0.34, -1.42, 0.97], "Ga147": [0.23, 0.41, -1.94], "O259": [1.36, -0.57, 1.77], "Hf201": [1.47, 1.49, 1.46], "O157": [-2.06, -1.74, -0.13], "O161": [0.93, -2.59, -0.26], "N129": [-1.5, -0.13, -2.65], "N132": [1.57, -0.84, -2.62], "O173": [-2.38, 0.86, 1.98], "O195": [-0.3, 2.24, 2.31], "O158": [-2.93, 1.35, -0.32], "H165": [3.29, -0.29, -0.29], "Ga142": [-1.99, -1.89, -2.04], "Hf238": [-2.03, 2.7, 0.92], "Ga146": [1.11, -2.63, -2.1], "O155": [-0.68, 3.48, -0.26], "O211": [-0.45, -3.38, 1.51], "Hf204": [-3.85, -2.58, 0.64], "O179": [-2.97, -3.6, 2.22], "H264": [-0.89, 5.16, -0.1], "O218": [-1.79, 4.33, 2.36], "O152": [-3.49, 4.05, -0.26], "O156": [-0.66, -5.34, -0.04], "O197": [-2.39, 2.33, 4.54], "O153": [-3.73, -4.21, -0.37], "Hf222": [-1.45, -5.0, 2.2], "O239": [-0.92, -3.93, 3.96], "O182": [0.2, 2.75, 5.11], "Ga137": [-3.63, 4.18, -2.11], "O193": [0.56, -5.44, 2.53], "Ga138": [-4.14, -4.24, -2.12], "Hf184": [-3.42, 3.95, 3.73], "Hf223": [-5.2, 3.84, 0.73], "O253": [-1.55, 4.62, 5.0], "O235": [-4.5, 5.18, 2.05], "O234": [-2.88, -5.38, 3.91], "Hf226": [-1.56, 2.94, 6.45], "Hf185": [-4.73, -4.69, 3.05], "Hf214": [-1.78, -4.95, 5.66], "O244": [-0.14, 1.92, 7.54], "O206": [-3.02, 1.16, 7.25], "O243": [-0.36, 4.35, 7.52], "O233": [-3.94, 5.13, 6.21], "O231": [-3.07, 3.47, 7.96], "Hf196": [5.59, 4.24, 6.02], "Hf250": [-3.91, 5.32, 8.33]}}, "change of HSE06's formation energy in a cell of twice the area, eV": 0.09, "higher_forms_without_the_electronic_search": {"HSE06": [{"eV_higher": 0.12, "net_spin_moment_mu_B": 0, "new_bonds_angstrom": {"O153–H264": 1.02, "O164–Hf228": 2.56, "Hf187–O232": 2.54, "O193–Hf222": 2.09, "Hf222–O234": 2.31, "Hf222–O239": 2.24}, "broken_bonds_angstrom": {"O152–Hf222": 3.73, "O153–Hf222": 3.49, "Hf178–O186": 3.02, "Hf184–O235": 3.27, "Hf222–O235": 2.96, "Hf226–O233": 3.25, "O240–Hf263": 3.01}}], "r²SCAN": [{"eV_higher": 0.11, "net_spin_moment_mu_B": 0, "new_bonds_angstrom": {"O153–H264": 1.03, "O164–Hf228": 2.53, "O193–Hf222": 2.1, "Hf222–O234": 2.31, "Hf222–O239": 2.26}, "broken_bonds_angstrom": {"O152–Hf222": 3.72, "O153–Hf222": 3.46, "Hf178–O186": 3.05, "Hf184–O235": 3.26, "Hf222–O235": 2.94, "Hf226–O233": 3.28, "O240–Hf263": 2.99}}, {"eV_higher": 0.28, "net_spin_moment_mu_B": 0, "new_bonds_angstrom": {"O156–H264": 1.0, "O164–Hf228": 2.38, "O193–Hf222": 2.1, "Hf222–O234": 2.29, "Hf222–O239": 2.19, "Hf228–O247": 2.37}, "broken_bonds_angstrom": {"O152–Hf222": 3.74, "O153–Hf222": 3.69, "O156–Hf228": 3.2, "Hf222–O235": 2.87, "Hf226–O233": 3.29}}, {"eV_higher": 0.35, "net_spin_moment_mu_B": 0, "new_bonds_angstrom": {"O162–H264": 0.98}, "broken_bonds_angstrom": {"O162–Hf201": 2.92}}, {"eV_higher": 0.43, "net_spin_moment_mu_B": 0, "new_bonds_angstrom": {"O156–H264": 1.01, "O164–Hf228": 2.35, "O193–Hf222": 2.08, "Hf222–O234": 2.3, "Hf222–O239": 2.18, "Hf228–O247": 2.37}, "broken_bonds_angstrom": {"O152–Hf222": 3.83, "O153–Hf222": 3.59, "O156–Hf228": 3.28, "Hf222–O235": 2.9, "Hf226–O233": 3.28}}, {"eV_higher": 0.93, "net_spin_moment_mu_B": 0, "new_bonds_angstrom": {"O211–H264": 0.98, "Hf245–H264": 2.26}}, {"eV_higher": 1.45, "net_spin_moment_mu_B": 0, "new_bonds_angstrom": {"O156–H264": 1.0, "Hf228–O247": 2.49, "Hf228–H264": 2.33}}]}}, {"charge": "0", "formation_energy_eV": {"HSE06": 2.31, "HISS": 2.4, "r²SCAN": 2.28}, "in_HSE06": {"net_spin_moment_mu_B": 1, "atoms": [{"atom": "H264", "bonds_angstrom": {"O162": 1.0, "Hf245": 2.233}, "bond_angles_degrees": [159.0], "iao_charge": 0.26}, {"atom": "Hf245", "bonds_angstrom": {"O211": 2.005, "O157": 2.1, "O161": 2.123, "O259": 2.129, "O246": 2.137, "H264": 2.233}, "iao_charge": 1.4, "iao_charge_in_the_clean_stack": 1.64}, {"atom": "O162", "bonds_angstrom": {"H264": 1.0, "Ga147": 1.908, "Hf201": 2.167}, "bond_angles_degrees": [89.6, 108.1, 149.8], "iao_charge": -0.74, "iao_charge_in_the_clean_stack": -0.81}, {"atom": "Hf226", "bonds_angstrom": {"O244": 2.06, "O243": 2.154, "O182": 2.189, "O197": 2.19, "O231": 2.211, "O253": 2.301, "O206": 2.408, "O262": 2.783}, "iao_charge": 1.64, "iao_charge_in_the_clean_stack": 1.64}, {"atom": "O233", "bonds_angstrom": {"Hf196": 2.091, "Hf250": 2.119, "Hf214": 2.425, "Hf184": 2.693}, "bond_angles_degrees": [80.6, 89.1, 97.4, 100.0, 150.2, 163.4], "iao_charge": -0.81, "iao_charge_in_the_clean_stack": -0.82}], "new_bonds_angstrom": {"O162–H264": 1.0, "Hf228–O247": 2.58, "Hf245–H264": 2.23}, "broken_bonds_angstrom": {"O162–Hf245": 3.19, "Hf226–O233": 3.12}, "largest_move_of_a_host_atom_angstrom": {"within 5 Å": 0.57, "beyond": 0.31}, "hirshfeld_spins": {"Hf245": 0.38, "O162": 0.11, "H264": 0.11}, "hyperfine_couplings_MHz": [{"atom": "Hf245", "isotope": "Hf-177", "isotropic": 288.9, "principal_values": [272.8, 276.5, 317.4]}, {"atom": "O162", "isotope": "O-17", "isotropic": -129.2, "principal_values": [-163.9, -112.4, -111.4]}, {"atom": "H264", "isotope": "H-1", "isotropic": 2.1, "principal_values": [-30.7, -25.8, 62.7]}, {"atom": "O157", "isotope": "O-17", "isotropic": -42.3, "principal_values": [-54.6, -36.8, -35.4]}], "localised_orbitals": [{"eV": 3.13, "spin": "up", "filling": 1.0, "share_on_the_near_atoms": 0.84, "largest_shares": {"H264": 0.29, "Hf245": 0.23, "O162": 0.09, "O157": 0.07}}], "included_correction_for_periodic_images_eV": 0.0, "near_atoms_angstrom": {"H264": [0.0, 0.0, 0.0], "O162": [0.37, 0.9, -0.22], "O259": [1.13, -0.49, 1.73], "Ga147": [0.33, 0.44, -2.08], "Hf245": [-0.4, -1.86, 1.17], "Hf201": [1.47, 1.62, 1.5], "O157": [-2.15, -1.87, 0.01], "N129": [-1.45, -0.11, -2.62], "O161": [0.92, -2.89, -0.13], "O173": [-2.38, 0.84, 1.95], "N132": [1.65, -0.88, -2.6], "Ga142": [-1.88, -1.86, -1.89], "O195": [-0.36, 2.31, 2.37], "O158": [-2.98, 1.47, -0.33], "H165": [3.39, -0.28, -0.3], "O155": [-0.65, 3.35, -0.26], "Ga146": [1.17, -2.65, -1.97], "O246": [-1.3, -1.28, 3.02], "O211": [-0.85, -3.78, 1.52], "O197": [-2.4, 2.35, 4.49], "O262": [-1.1, 0.28, 5.66], "O182": [0.18, 2.79, 5.21], "Hf184": [-3.41, 4.07, 3.77], "O253": [-1.61, 4.63, 4.95], "Hf226": [-1.61, 2.9, 6.46], "Hf214": [-1.78, -4.96, 5.67], "O244": [-0.21, 1.88, 7.58], "O206": [-3.11, 1.15, 7.17], "O243": [-0.43, 4.33, 7.55], "O233": [-3.97, 4.93, 6.26], "Hf196": [5.56, 4.22, 6.03], "O231": [-3.06, 3.4, 8.06], "Hf250": [-3.93, 5.26, 8.35]}}, "change of HSE06's formation energy in a cell of twice the area, eV": -0.01, "higher_forms_without_the_electronic_search": {"r²SCAN": [{"eV_higher": 0.52, "net_spin_moment_mu_B": 1}]}}, {"charge": "−1", "formation_energy_eV": {"HSE06": 3.97, "HISS": 4.47, "r²SCAN": 3.35}, "in_HSE06": {"net_spin_moment_mu_B": 0, "atoms": [{"atom": "H264", "bonds_angstrom": {"Ga142": 1.851, "Hf245": 1.881}, "bond_angles_degrees": [115.1], "iao_charge": -0.23}], "new_bonds_angstrom": {"Ga142–H264": 1.85, "Hf245–H264": 1.88}, "largest_move_of_a_host_atom_angstrom": {"within 5 Å": 0.26, "beyond": 0.13}, "localised_orbitals": [{"eV": 0.28, "spin": "both", "filling": 1.0, "share_on_the_near_atoms": 0.78, "largest_shares": {"H264": 0.29, "O162": 0.08, "N129": 0.07, "N128": 0.06}}], "included_correction_for_periodic_images_eV": 0.05, "near_atoms_angstrom": {"O162": [0.16, 0.61, 0.01], "H264": [-0.29, -1.37, -1.05], "Hf245": [-0.3, -1.55, 0.82], "Ga147": [0.24, 0.37, -1.86], "O259": [1.32, -0.58, 1.75], "Hf201": [1.36, 1.54, 1.45], "O157": [-2.27, -1.67, 0.0], "O161": [1.11, -2.79, -0.14], "N129": [-1.51, -0.07, -2.66], "N132": [1.63, -0.86, -2.6], "Ga142": [-1.87, -1.83, -1.9], "O173": [-2.45, 0.93, 1.98], "O195": [-0.4, 2.34, 2.37], "O155": [-0.64, 3.31, -0.23], "O158": [-3.01, 1.51, -0.33], "H165": [3.37, -0.29, -0.3], "Ga146": [1.15, -2.64, -2.0]}}, "change of HSE06's formation energy in a cell of twice the area, eV": 0.01, "higher_forms_without_the_electronic_search": {"HSE06": [{"eV_higher": 0.08, "net_spin_moment_mu_B": 0, "new_bonds_angstrom": {"Hf177–O182": 2.43, "Hf192–O211": 2.13, "O199–Hf261": 2.18, "Hf204–H264": 1.93, "Hf222–H264": 1.96}, "broken_bonds_angstrom": {"O171–Hf192": 3.6, "Hf174–O200": 2.96, "Hf177–O207": 3.32, "Hf185–O199": 3.2, "Hf192–O207": 2.99, "O211–Hf222": 3.09, "O216–Hf255": 3.09}}], "r²SCAN": [{"eV_higher": 0.16, "net_spin_moment_mu_B": 0, "new_bonds_angstrom": {"Hf177–O182": 2.44, "Hf192–O211": 2.14, "O199–Hf261": 2.18, "Hf204–H264": 1.93, "Hf214–O237": 2.6, "Hf222–H264": 1.95}, "broken_bonds_angstrom": {"O171–Hf192": 3.57, "Hf174–O200": 2.94, "Hf177–O207": 3.31, "Hf185–O199": 3.23, "Hf192–O207": 2.96, "O211–Hf222": 3.06, "O216–Hf255": 3.04}}, {"eV_higher": 0.2, "net_spin_moment_mu_B": 0, "new_bonds_angstrom": {"Ga142–H264": 1.55, "O157–Hf194": 2.33, "Hf245–H264": 1.98}, "broken_bonds_angstrom": {"Ga142–O157": 2.94}}, {"eV_higher": 0.65, "net_spin_moment_mu_B": 0, "new_bonds_angstrom": {"Ga141–H264": 1.57, "Hf222–H264": 1.98}, "broken_bonds_angstrom": {"Ga141–O156": 2.77}}, {"eV_higher": 0.88, "net_spin_moment_mu_B": 0, "new_bonds_angstrom": {"Ga141–H264": 1.82, "Ga142–H264": 1.73}}]}}], "agreement_of_the_functionals": {"formation_energies_of_one_sign": "3 of 3"}, "run_times": ["r²SCAN relaxation in our DFT code, 29 runs (263 to 264 atoms): 172 to 1,508 s each on 16 vCPUs (AMD EPYC, Intel Xeon, Intel Xeon 6975P-C).", "search of the defect's forms with the learned potential PET-MAD, 2 runs (264 atoms): 358 to 1,378 s each on 16 vCPUs (AMD EPYC).", "r²SCAN single point with a search for lower states in our DFT code, 4 runs (263 to 264 atoms): 182 to 208 s each on 32 vCPUs (AMD EPYC).", "r²SCAN rough single points on the proposed forms in our DFT code, 8 runs (264 atoms): 79 to 380 s each on 16 vCPUs (AMD EPYC, Intel Xeon).", "relaxations with a learned potential, and not DFT, 6 runs (264 atoms): 9 to 14 s each on one shared H100.", "r²SCAN single point with a search for lower states in our DFT code (264 atoms): 17 s on one H100.", "HSE06 relaxation in our DFT code, 2 runs (263 to 526 atoms): 33 to 49 s each on one H200.", "HSE06 single point with a search for lower states in our DFT code (263 atoms): 1,140 s on 32 vCPUs (AMD EPYC).", "HSE06 relaxation in our DFT code, 8 runs (264 to 527 atoms): 19 to 205 s each on one H100.", "HSE06 single point with a search for lower states in our DFT code, 5 runs (264 atoms): 59 to 136 s each on one H100.", "HISS single point with a search for lower states in our DFT code, 3 runs (264 atoms): 75 to 78 s each on one H100.", "HISS single point with a search for lower states in our DFT code (263 atoms): 1,463 s on 32 vCPUs (AMD EPYC).", "TASK single point with a search for lower states in our DFT code, 3 runs (264 atoms): 18 to 19 s each on one H100.", "TASK single point with a search for lower states in our DFT code (263 atoms): 170 s on 32 vCPUs (AMD EPYC).", "r²SCAN relaxation in our DFT code (263 atoms): 13 s on one H100."]}